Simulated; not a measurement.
{"material": "amorphous SiO₂/largely crystalline HfO₂ with an oxide layer of 50% Rb and 50% Zr", "family": "dipole layers between amorphous silica and largely crystalline hafnia", "design": {"dopant": "Rb", "codopant": "Zr", "share": 50}, "added_cations_1e14_per_cm2": {"Rb": 3.63, "Zr": 3.63}, "method": "Learned potentials made this structure. NEP89 quenched the two films, and PET-MAD relaxed them, and then, with every mass set to 25 u, melted the middle of the stack at 5000 K, held it at 3200 K for 4.5 ps, cooled it to 1400 K in 9 ps and then to 100 K, and relaxed it. r²SCAN at 500 eV (PAW, Γ point, dipole correction) then relaxed it for up to 12 steps, towards 0.12 eV/Å. Atoms tagged 0 stayed where the potentials put them, and those tagged 2 moved as one body. The undoped stacks' and crystalline oxides' values were calculated beforehand in the DFT code, with the same PAW files. A threshold shift is the vacuum step of a blank, which is the same stack with a layer of HfO₂, less this stack's.", "check_against_measurements": "This method missed its check: for six elements, differences between mean shifts were 0.32 V off, where 0.25 was allowed and predicting no change gives 0.44. That supports a large change's direction, and not its size. The other quantities are unchecked. No measured shift was compared for Rb. No measured shift was compared for Zr.", "limits": "There is no silicon channel, gate metal or fixed charge, and the layer was put at the interface by hand. The potentials have no explicit long-range electrostatics. PET-MAD's energies favour large dipoles more than r²SCAN's do, so it probably exaggerates differences between layers. The slab's free faces can set its gap. The melt's height is fixed by an assumed volume for each oxide, which the added thickness mostly repeats.", "note": "This is one small glass. Its step scatters from glass to glass by 0.6 to 1.2 V, depending on the layer, so only the mean of many is a prediction. A state's shares are as the DFT code divides it among the atoms, and another division would give other shares.", "zero_of_the_shifts": "The blank only adds HfO₂ to HfO₂, which should shift nothing, yet its vacuum step lies 0.26 ± 0.05 V from that of the stack with no layer, for an unknown cause. So the zero of these shifts is unsure by about that much, and those from the blank were mostly more negative than the measured ones.", "threshold_shift_of_all_cells_V": {"mean": -1.13, "standard_error": 0.084, "cells": 127, "mean_from_the_stack_with_no_layer": -0.869}, "r2SCAN": {"vacuum_step_hafnia_less_silica_eV": -0.692, "slab_gap_eV": 3.781, "highest_filled_state_shares": {"Si": 0.04, "O": 0.94, "Hf": 0.01, "Rb": 0.01, "Zr": 0.0}, "lowest_empty_state_shares": {"Si": 0.02, "O": 0.42, "Hf": 0.16, "Rb": 0.07, "Zr": 0.33}, "threshold_shift_V": -0.835, "largest_force_left_eV_per_angstrom": 0.099, "dopants": {"Rb": {"effective_coordination_number": 6.03, "oxygen_bond_angstrom": 2.972, "share_of_its_oxygens_on_Si": 0.6, "share_of_its_oxygens_on_Hf": 0.4}, "Zr": {"effective_coordination_number": 4.77, "oxygen_bond_angstrom": 2.037, "share_of_its_oxygens_on_Si": 0.33, "share_of_its_oxygens_on_Hf": 0.56}}, "Si_O_Si_bridges": 44, "oxygens_on_one_Si": 8, "O_O_bonds": 0}, "structure_from_the_learned_potentials": {"cell_angstrom": [10.5, 10.5, 30.0], "elements": "Si Si O O Si O Si O Si Si O O O O O O Si O O Si O O Si O O O O O Si O O O O Si O O Si Si O O Si O Si Si O O Si Si O O O O O O Si O O O O O O O Si O O Si O Si Si O O Si O O O Hf Hf O Hf Hf O Hf Hf O O O O O O Hf O O O O O O O O O Hf Hf O O O Hf Hf O O O Hf O O O O Hf O Hf O O Hf Hf O Hf Hf Hf Hf O O O O O Hf O Hf O O O O O Hf O O O Hf O Rb Rb O Rb O O O Zr Rb O Zr O O Zr Zr O O", "tags": "101011110001111000100001101100000001100111100011101010011100011000010001112212221112122122111221222121121112122221211122121121211122221121211122111111111111111111", "positions_angstrom": [[8.99, 3.092, 14.835], [3.743, 7.962, 6.501], [8.67, 9.26, 14.902], [6.683, 7.696, 8.396], [9.79, 4.203, 12.043], [1.255, 7.682, 9.911], [8.183, 9.406, 13.405], [2.726, 5.613, 9.579], [7.82, 4.75, 7.554], [2.595, 2.684, 7.831], [5.491, 1.182, 6.668], [7.602, 3.76, 15.12], [2.552, 4.605, 15.032], [6.768, 10.261, 13.367], [5.694, 10.279, 11.015], [7.615, 5.301, 9.073], [2.109, 6.927, 8.811], [10.08, 1.79, 8.667], [6.604, 6.752, 10.856], [6.416, 6.373, 9.281], [4.412, 10.348, 8.63], [3.906, 3.559, 8.15], [4.159, 0.345, 7.093], [9.373, 10.207, 12.611], [7.903, 7.861, 12.847], [9.396, 4.462, 7.391], [5.233, 1.909, 12.701], [3.999, 1.629, 10.614], [6.806, 7.455, 6.784], [1.114, 6.364, 7.679], [6.284, 1.548, 9.164], [2.072, 2.208, 9.267], [2.573, 7.153, 5.649], [4.028, 4.717, 9.271], [5.128, 5.672, 8.618], [10.221, 3.501, 10.601], [10.221, 8.193, 9.846], [6.64, 1.864, 7.599], [7.368, 5.939, 6.529], [3.166, 3.627, 12.582], [2.845, 8.942, 13.34], [0.593, 5.08, 12.4], [0.261, 10.307, 11.779], [9.496, 8.738, 6.856], [3.752, 9.564, 6.201], [1.523, 3.654, 7.157], [5.449, 0.254, 12.555], [0.524, 2.219, 9.939], [4.703, 4.073, 10.623], [0.493, 5.216, 5.461], [8.5, 5.25, 12.047], [6.892, 3.44, 7.321], [9.212, 1.56, 15.416], [9.544, 8.254, 8.418], [1.056, 6.641, 6.087], [9.284, 7.302, 10.761], [10.385, 9.691, 10.351], [0.692, 1.3, 11.305], [3.296, 7.754, 8.066], [2.926, 1.389, 6.94], [8.011, 1.134, 7.201], [1.514, 9.659, 12.618], [4.245, 2.87, 11.673], [10.473, 7.84, 5.904], [5.292, 7.533, 6.169], [9.605, 1.288, 7.173], [10.063, 10.273, 6.791], [5.078, 0.7, 9.835], [0.107, 3.94, 6.453], [7.954, 8.522, 6.314], [10.096, 2.412, 6.065], [8.049, 6.763, 11.636], [0.581, 9.381, 20.921], [7.373, 9.534, 17.124], [1.992, 4.072, 22.722], [8.712, 0.571, 24.104], [7.21, 2.356, 19.266], [4.711, 7.577, 22.528], [3.465, 0.573, 24.113], [6.126, 2.323, 23.003], [5.877, 4.042, 18.859], [1.902, 9.371, 19.368], [1.994, 2.246, 19.019], [9.963, 4.075, 22.517], [0.645, 2.386, 20.755], [9.962, 0.574, 22.521], [4.761, 2.327, 24.48], [3.335, 9.357, 20.783], [4.711, 0.577, 22.525], [0.879, 5.823, 23.003], [0.599, 4.126, 18.691], [8.608, 0.944, 18.531], [8.595, 2.333, 20.71], [9.96, 7.574, 22.518], [1.992, 7.575, 22.723], [6.004, 0.609, 18.936], [10.01, 2.326, 24.478], [7.57, 9.324, 24.527], [7.569, 5.819, 24.532], [7.101, 9.164, 19.033], [6.126, 9.323, 23.005], [3.412, 2.3, 20.519], [5.862, 9.294, 20.814], [2.319, 2.324, 24.539], [9.698, 7.586, 20.391], [9.772, 0.647, 20.342], [3.083, 4.161, 18.818], [2.32, 9.324, 24.538], [1.726, 6.134, 17.137], [3.464, 7.574, 24.115], [7.241, 0.573, 22.712], [4.711, 4.081, 22.528], [1.991, 0.574, 22.725], [3.408, 5.888, 20.643], [0.879, 2.323, 23.007], [5.897, 2.344, 20.863], [7.183, 5.767, 19.335], [5.888, 5.799, 20.877], [10.011, 9.32, 24.478], [8.715, 7.57, 24.104], [9.806, 4.07, 20.344], [7.568, 2.321, 24.526], [4.553, 0.565, 20.383], [4.494, 7.63, 20.401], [0.878, 9.323, 23.006], [1.32, 4.198, 16.579], [7.242, 4.073, 22.713], [0.639, 7.68, 19.03], [8.616, 5.792, 20.742], [3.202, 0.448, 18.782], [7.238, 7.571, 22.72], [3.464, 4.073, 24.114], [10.01, 5.821, 24.475], [8.714, 4.071, 24.102], [0.618, 5.779, 20.819], [8.626, 9.4, 20.365], [4.761, 5.824, 24.489], [0.706, 0.554, 18.937], [2.318, 5.824, 24.534], [4.473, 4.077, 20.357], [0.204, 9.258, 16.732], [8.351, 7.389, 18.807], [4.763, 9.326, 24.484], [6.124, 5.821, 23.011], [8.349, 4.096, 18.852], [4.762, 10.261, 16.392], [8.471, 6.432, 15.431], [2.027, 2.415, 16.985], [5.089, 3.632, 15.783], [3.118, 7.755, 18.812], [9.473, 3.103, 13.209], [3.042, 7.403, 12.888], [1.392, 7.831, 16.048], [1.622, 1.738, 14.133], [10.206, 3.969, 15.552], [1.945, 5.935, 19.219], [2.678, 8.986, 14.976], [5.865, 7.49, 18.886], [9.068, 10.419, 16.555], [2.194, 5.56, 13.348], [0.864, 6.812, 14.55], [4.114, 9.989, 13.124]]}, "structure_after_r2SCAN": {"cell_angstrom": [10.5, 10.5, 30.0], "elements": "Si Si O O Si O Si O Si Si O O O O O O Si O O Si O O Si O O O O O Si O O O O Si O O Si Si O O Si O Si Si O O Si Si O O O O O O Si O O O O O O O Si O O Si O Si Si O O Si O O O Hf Hf O Hf Hf O Hf Hf O O O O O O Hf O O O O O O O O O Hf Hf O O O Hf Hf O O O Hf O O O O Hf O Hf O O Hf Hf O Hf Hf Hf Hf O O O O O Hf O Hf O O O O O Hf O O O Hf O Rb Rb O Rb O O O Zr Rb O Zr O O Zr Zr O O", "tags": "101011110001111000100001101100000001100111100011101010011100011000010001112212221112122122111221222121121112122221211122121121211122221121211122111111111111111111", "positions_angstrom": [[9.189, 3.23, 14.82], [3.743, 7.962, 6.501], [8.78, 9.322, 14.812], [6.683, 7.696, 8.396], [9.846, 4.32, 11.993], [1.249, 7.663, 9.914], [8.186, 9.454, 13.356], [2.728, 5.612, 9.573], [7.82, 4.75, 7.554], [2.595, 2.684, 7.831], [5.491, 1.182, 6.668], [7.799, 3.856, 15.198], [2.776, 4.7, 14.904], [6.766, 10.309, 13.38], [5.733, 10.298, 11.007], [7.615, 5.301, 9.073], [2.109, 6.927, 8.811], [10.08, 1.79, 8.667], [6.589, 6.771, 10.85], [6.416, 6.373, 9.281], [4.412, 10.348, 8.63], [3.906, 3.559, 8.15], [4.159, 0.345, 7.093], [9.318, 10.23, 12.471], [7.856, 7.904, 12.84], [9.396, 4.462, 7.391], [5.244, 1.956, 12.655], [3.995, 1.621, 10.59], [6.806, 7.455, 6.784], [1.114, 6.364, 7.679], [6.284, 1.548, 9.164], [2.072, 2.208, 9.267], [2.573, 7.153, 5.649], [4.028, 4.717, 9.271], [5.128, 5.672, 8.618], [10.265, 3.582, 10.563], [10.238, 8.234, 9.841], [6.64, 1.864, 7.599], [7.368, 5.939, 6.529], [3.078, 3.62, 12.465], [2.858, 9.022, 13.309], [0.601, 5.266, 12.333], [0.262, 10.36, 11.75], [9.496, 8.738, 6.856], [3.752, 9.564, 6.201], [1.523, 3.654, 7.157], [5.468, 0.309, 12.531], [0.525, 2.259, 9.932], [4.727, 4.072, 10.605], [0.493, 5.216, 5.461], [8.512, 5.313, 12.008], [6.892, 3.44, 7.321], [9.444, 1.68, 15.29], [9.544, 8.254, 8.418], [1.056, 6.641, 6.087], [9.261, 7.41, 10.775], [10.491, 9.735, 10.299], [0.667, 1.363, 11.306], [3.296, 7.754, 8.066], [2.926, 1.389, 6.94], [8.011, 1.134, 7.201], [1.49, 9.726, 12.645], [4.219, 2.877, 11.64], [10.473, 7.84, 5.904], [5.292, 7.533, 6.169], [9.605, 1.288, 7.173], [10.063, 10.273, 6.791], [5.084, 0.698, 9.832], [0.107, 3.94, 6.453], [7.954, 8.522, 6.314], [10.096, 2.412, 6.065], [8.035, 6.82, 11.621], [1.198, 9.62, 20.819], [7.617, 9.739, 17.072], [2.607, 4.379, 22.638], [9.327, 0.878, 24.02], [7.772, 2.642, 19.169], [5.325, 7.884, 22.444], [4.08, 0.88, 24.029], [6.741, 2.63, 22.919], [6.457, 4.352, 18.782], [2.512, 9.662, 19.287], [2.552, 2.541, 18.979], [10.578, 4.382, 22.433], [1.239, 2.69, 20.681], [10.577, 0.881, 22.437], [5.376, 2.633, 24.396], [3.934, 9.655, 20.7], [5.326, 0.884, 22.441], [1.494, 6.13, 22.919], [1.146, 4.413, 18.631], [9.076, 1.031, 18.479], [9.199, 2.599, 20.569], [10.575, 7.881, 22.434], [2.606, 7.882, 22.639], [6.526, 0.946, 18.864], [10.624, 2.633, 24.393], [8.184, 9.631, 24.443], [8.184, 6.126, 24.448], [7.679, 9.501, 19.024], [6.741, 9.63, 22.921], [3.996, 2.596, 20.468], [6.454, 9.614, 20.736], [2.934, 2.63, 24.455], [10.327, 7.876, 20.277], [10.343, 0.894, 20.259], [3.673, 4.419, 18.772], [2.935, 9.631, 24.454], [2.297, 6.275, 17.046], [4.079, 7.88, 24.031], [7.856, 0.88, 22.628], [5.326, 4.388, 22.444], [2.606, 0.88, 22.641], [4.007, 6.177, 20.556], [1.493, 2.63, 22.923], [6.505, 2.663, 20.78], [7.777, 6.081, 19.27], [6.491, 6.09, 20.807], [10.625, 9.626, 24.394], [9.33, 7.876, 24.02], [10.379, 4.365, 20.275], [8.183, 2.628, 24.442], [5.12, 0.878, 20.314], [5.084, 7.913, 20.33], [1.492, 9.629, 22.922], [1.596, 4.403, 16.5], [7.856, 4.38, 22.629], [1.218, 7.982, 18.799], [9.222, 6.103, 20.656], [3.76, 0.759, 18.707], [7.853, 7.878, 22.636], [4.079, 4.38, 24.03], [10.625, 6.127, 24.39], [9.329, 4.377, 24.018], [1.228, 6.112, 20.709], [9.225, 9.663, 20.371], [5.376, 6.131, 24.405], [1.273, 0.829, 18.871], [2.933, 6.131, 24.45], [5.072, 4.371, 20.291], [0.4, 9.451, 16.625], [8.941, 7.723, 18.738], [5.378, 9.633, 24.4], [6.739, 6.128, 22.927], [8.932, 4.392, 18.78], [5.104, 10.276, 16.288], [8.646, 6.509, 15.32], [2.453, 2.713, 16.936], [5.271, 3.964, 16.075], [3.71, 8.028, 18.742], [9.588, 3.25, 13.186], [3.059, 7.496, 12.823], [1.571, 7.945, 16.116], [1.806, 1.784, 14.198], [10.436, 4.068, 15.532], [2.558, 6.2, 19.112], [2.776, 9.058, 14.947], [6.457, 7.78, 18.85], [9.284, 10.544, 16.406], [2.237, 5.655, 13.296], [0.996, 6.823, 14.679], [4.11, 10.068, 13.06]]}, "run_times": ["melt and quench of 2 cells with the learned potential PET-MAD, 64 runs (162 atoms): 2,123 to 4,220 s each on 4 vCPUs (AMD EPYC, Intel Xeon).", "r²SCAN relaxation, 127 runs (162 atoms): 100 to 1,238 s each on 16 vCPUs (AMD EPYC, Intel Xeon).", "HSE06 single point, 4 runs (162 atoms): 411 to 592 s each on 16 vCPUs (AMD EPYC)."]}